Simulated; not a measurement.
{"title": "Ti dissolved in Ni₂Al₃", "series": ["Guests in Ni₂Al₃, on the Al site", "Guests in Ni₂Al₃, on the Ni site", "Ti in intermetallic compounds, on a host atom's site"], "method": "Plane-wave PAW DFT in our DFT code, in a neutral periodic cell of the ideal crystal, of fixed size, at 0 K, with no zero-point energy or spin–orbit coupling. The learned potential PET-MAD-S 1.6 proposed starting structures, and gives none of the values. r²SCAN relaxed them with quicker settings: a 2×2×2 k-mesh, a smearing of 0.2 eV, coarser grids, larger cores for a host's late metals, and plane waves that fade out around 390 eV. r²SCAN's energies are single points at those structures, on a 6×6×6 mesh (interpolated from a coarser one) with that cutoff at 510 eV and a search for lower electronic and magnetic states, and are extrapolated from a smearing of 0.1 eV to none. PBEsol, RPBE and optB86b-vdW gave single points on the coarse mesh, with spin only where r²SCAN has moments and with those structures stretched to each one's own lattice, and take r²SCAN's correction for the mesh.", "definitions": "A solution energy is that of putting one guest atom in the crystal, and is positive where that costs energy. The guest comes from hexagonal close-packed Ti. A removed host atom goes to a reservoir at either of two limits. Each is where the host meets that pure element (face-centred cubic Ni; face-centred cubic Al) or, if that comes first, where the other element's vacancies cost nothing. Each method has its own limits, which are named as in r²SCAN. These are outer bounds, which ignore antisites, the host's other compounds and any that the guest would form. A relaxation volume is by how much the defect would swell the crystal at a fixed shape (which the bulk modulus also assumes), from the cell's pressure. The strain energy is roughly what that swelling would take off the solution energy, and hasn't been taken off. A route's highest saddle includes the making of any vacancy, and so is its activation energy in equilibrium, along its easiest direction. Routes and sites that aren't listed aren't compared, and may be lower.", "known_errors": "These solution energies haven't been checked against measurements. In compounds, activation energies were on average 51% off the measured ones, and 9 of 10 were too high. That misses our mark for the values. In tests, a final mesh 1.6 times as dense moved 9 solution energies by 0.03 eV on average (0.9% of their size, and 0.06 eV at most). Cells of twice the size moved 15 solution energies by 0.05 eV on average (1.4% of their size, and 0.19 eV at most). VASP in our DFT code's place moved 9 solution energies by 0.01 eV on average (0.3% of their size, and 0.03 eV at most).", "doubts": ["Some of these results are doubtful; see the notes after them."], "host": {"name": "Ni₂Al₃", "structure": "Ni₂Al₃ type", "space_group": "P-3m1 (164)", "r²SCAN lattice constants, Å": [4.005, 4.005, 4.869], "r²SCAN bulk modulus, GPa": 145, "supercell": "90 sites, at least 11.96 Å from their images", "formation energy, eV per atom": {"r²SCAN": -0.64, "PBEsol": -0.62, "RPBE": -0.6, "optB86b-vdW": -0.62}, "r²SCAN mean Bader charges, e": {"Ni": -2.75, "Al": 1.83}, "r²SCAN chemical potentials, in eV from the pure elements'": {"Ni-rich": {"Ni": 0.0, "Al": -1.06}, "Al-rich": {"Ni": -1.6, "Al": 0.0}}}, "sites": {"on the Ni site": {"solution energy, eV": {"against pure Ni": {"r²SCAN": 3.08, "PBEsol": 2.97, "RPBE": 2.75, "optB86b-vdW": 2.89}, "Ni-rich": {"r²SCAN": 3.08, "PBEsol": 2.97, "RPBE": 2.75, "optB86b-vdW": 2.89}, "Al-rich": {"r²SCAN": 1.48, "PBEsol": 1.42, "RPBE": 1.27, "optB86b-vdW": 1.35}}, "agreement": "r²SCAN, PBEsol, RPBE and optB86b-vdW put its value against pure Ni from 2.75 to 3.08 eV, a spread of 11% of r²SCAN's value.", "in r²SCAN": {"guest's nearest atoms' distances, Å": {"Al": [2.5, 2.58, 2.58, 2.58, 2.59, 2.72, 2.72, 2.72], "Ni": [2.6, 2.6, 2.61]}, "guest's Bader charge, e": 0.85, "guest's Bader volume, Å³": 11.8, "guest's moment, μB": 0.0, "relaxation volume, Å³": 13.3, "those distances in the perfect crystal, Å": {"Al": [2.42, 2.42, 2.42, 2.42, 2.44, 2.52, 2.52, 2.52], "Ni": [2.72, 2.72, 2.72]}, "guest's distance from the site, Å": 0.09, "largest move of a host atom, Å": 0.24, "strain energy of the fixed cell, eV": 0.07, "atoms around the guest (x y z from it, Å)": "Al 0.00 0.00 -2.50; Al 0.00 -2.45 -0.82; Al -2.12 1.23 -0.81; Al 2.12 1.23 -0.81; Al 0.00 0.00 2.59; Ni -1.96 -1.13 -1.29; Ni 1.96 -1.13 -1.29; Ni 0.00 2.26 -1.29; Al -2.13 -1.22 1.16; Al 2.13 -1.22 1.16; Al 0.00 2.45 1.16"}}, "on the Al site": {"solution energy, eV": {"against pure Al": {"r²SCAN": 0.7, "PBEsol": 0.69, "RPBE": 0.66, "optB86b-vdW": 0.69}, "Ni-rich": {"r²SCAN": -0.37, "PBEsol": -0.34, "RPBE": -0.33, "optB86b-vdW": -0.34}, "Al-rich": {"r²SCAN": 0.7, "PBEsol": 0.69, "RPBE": 0.66, "optB86b-vdW": 0.69}}, "agreement": "r²SCAN, PBEsol, RPBE and optB86b-vdW put its value against pure Al from 0.66 to 0.70 eV, a spread of 6% of r²SCAN's value.", "in r²SCAN": {"guest's nearest atoms' distances, Å": {"Ni": [2.43, 2.43, 2.43, 2.43, 2.43, 2.43], "Al": [2.9, 2.9, 2.9, 2.9, 2.9, 2.9]}, "guest's Bader charge, e": 1.4, "guest's Bader volume, Å³": 9.9, "guest's moment, μB": 0.0, "relaxation volume, Å³": 3.1, "those distances in the perfect crystal, Å": {"Ni": [2.42, 2.42, 2.42, 2.42, 2.42, 2.42], "Al": [2.88, 2.88, 2.88, 2.88, 2.88, 2.88]}, "guest's distance from the site, Å": 0.0, "largest move of a host atom, Å": 0.03, "strain energy of the fixed cell, eV": 0.0, "atoms around the guest (x y z from it, Å)": "Ni 0.00 -2.32 -0.72; Ni -2.01 1.16 -0.72; Ni 2.01 1.16 -0.72; Ni -2.01 -1.16 0.72; Ni 2.01 -1.16 0.72; Ni 0.00 2.32 0.72; Al -2.03 -1.17 -1.72; Al 2.03 -1.17 -1.72; Al 0.00 2.34 -1.72; Al 0.00 -2.34 1.72; Al -2.02 1.17 1.72; Al 2.03 1.17 1.72", "each Wyckoff site's energy over the lowest, with the quicker settings, eV": [["1a", 0.0], ["2d", 0.07]]}}}, "compared": {"Ni-rich": {"lowest of these sites": {"r²SCAN": "Al site", "PBEsol": "Al site", "RPBE": "Al site", "optB86b-vdW": "Al site"}, "each route's highest saddle over the guest on its lowest site, eV": {"by Ni vacancies": {"r²SCAN": 6.67, "PBEsol": 6.39, "RPBE": 5.99, "optB86b-vdW": 6.22}, "by Al vacancies": {"r²SCAN": 2.85, "PBEsol": 2.65, "RPBE": 2.38, "optB86b-vdW": 2.47}}, "lowest of these routes": {"r²SCAN": "by Al vacancies", "PBEsol": "by Al vacancies", "RPBE": "by Al vacancies", "optB86b-vdW": "by Al vacancies"}}, "Al-rich": {"lowest of these sites": {"r²SCAN": "Al site", "PBEsol": "Al site", "RPBE": "Al site", "optB86b-vdW": "Al site"}, "each route's highest saddle over the guest on its lowest site, or in a pair with a vacancy where that lies lower, eV": {"by Ni vacancies": {"r²SCAN": 2.51, "PBEsol": 2.37, "RPBE": 2.18, "optB86b-vdW": 2.28}, "by Al vacancies": {"r²SCAN": 4.02, "PBEsol": 3.81, "RPBE": 3.52, "optB86b-vdW": 3.68}}, "such a pair's depth under the lowest site, with its vacancy paid for and with no clusters, eV": {"on Ni sites": {"r²SCAN": 0.1, "PBEsol": 0.12, "RPBE": 0.15, "optB86b-vdW": 0.18}}, "lowest of these routes": {"r²SCAN": "by Ni vacancies", "PBEsol": "by Ni vacancies", "RPBE": "by Ni vacancies", "optB86b-vdW": "by Ni vacancies"}}}, "notes_on_the_results": {"doubts": ["The route by Ni vacancies has doubts, which its own record lists.", "The route by Al vacancies has doubts, which its own record lists."]}, "run_times": ["r²SCAN relaxation of the perfect supercell, in our DFT code (90 atoms): 26 s on 16 vCPUs (AMD EPYC).", "r²SCAN single points at the full cutoff, on the fine mesh with a search for lower electronic states, and on the coarse mesh, in our DFT code, 3 runs (90 atoms): 25 to 48 s each on one H100.", "single points in PBEsol, RPBE, optB86b-vdW, in our DFT code, 3 runs (90 atoms): 9 to 15 s each on one H100.", "relaxations of a reference crystal or molecule in each functional, in our DFT code, 8 runs (1 to 5 atoms): 6 to 34 s each on 8 vCPUs (AMD EPYC, Intel Xeon).", "a search for single sites' forms with the learned potential PET-MAD-S 1.6, which only proposes structures, 2 runs (90 atoms): 60 to 84 s each on 4 vCPUs (AMD EPYC).", "r²SCAN relaxations of one site, in our DFT code, 2 runs (90 atoms): 132 to 179 s each on 8 vCPUs (Intel Xeon 6975P-C)."]}